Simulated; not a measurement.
{"formula": "Sr2Pt3", "space_group": "Immm", "property": "optical response and colour of a metal", "method": {"name": "r²SCAN", "program": "dft", "known_error": "In our tests on 21 metals, its reflectance near 633 nm missed the measured one by 4 percentage points in the median, but by 19 to 28 in copper, TiN and AuAl₂, and in an earlier test by 38 in VN."}, "notes": ["The spectrum is that of independent particles, without local fields or spin–orbit coupling. The free electrons' damping isn't calculated, but taken as 0.1 eV. The transitions between bands are smeared by 0.1 eV, and their lifetimes, which would smooth peaks and dips, are left out.", "A reflectance is a flat surface's at normal incidence, and the colour is that of its mirror reflection in daylight. They and ε are means over polarisations. The film is free-standing and has that mean ε, and the sunlight is AM1.5G. The sphere is far smaller than the wavelength, and a value for a range is a mean over photon energy. The dip is the lowest clear local minimum from 390 to 750 nm, and its place is only rough.", "The lowest plasmon is taken as the first energy at which ε₁ rises through zero with an ε₂ under 2, or under 5 if that zero is sharp. The strongest peak of energy loss can lie far higher. Over 8 eV ε₁ often grazes zero, so the plasmon can be many eV wide, and another zero could have counted. Its energy hasn't been tested against measurement."], "structure": {"cell": {"a": 4.624, "b": 5.452, "c": 9.146}, "sites": [["Sr", "4i", 0, 0, 0.3044], ["Pt", "2b", 0, 0.5, 0.5], ["Pt", "4g", 0, 0.2539, 0]], "relaxed_in": "r²SCAN", "starting_structure": "a calculated one from the Alexandria database"}, "values": {"unscreened_plasma_energy_of_free_electrons_eV": 3.6, "least_unscreened_plasma_energy_over_polarisations_eV": 2.38, "polarisation_of_plasmon_and_onset": "along a", "lowest_plasmon_eV": 10.91, "interband_onset_eV": null, "reflectance_percent": {"450 nm": 42, "550 nm": 40, "633 nm": 45, "650 nm": 46}, "permittivity_at_633_nm": {"ε1": -0.87, "ε2": 10}, "dip_in_reflectance": {"wavelength_nm": 510, "reflectance_percent": 39}, "interband_ε2": {"0.5 eV": 56, "0.75 eV": 29, "1 eV": 20, "1.25 eV": 19, "1.5 eV": 15, "2 eV": 9.9, "3 eV": 9.4, "5 eV": 7.6}, "plasmonic_quality_−ε1/ε2_at_633_nm": 0.08, "colour_CIELAB": {"L*": 70, "a*": 5, "b*": 0, "C*": 5}, "sunlight_absorbed_by_an_opaque_piece_percent": 51, "daylight_through_a_10_nm_film_percent": 43, "width_of_hyperbolic_range_eV": 0.0, "absorption_of_a_small_sphere_in_water_um2_per_um3": {"400 to 700 nm": 16, "700 to 1350 nm": 6.4}, "mean_interband_ε2_from_800_to_2500_nm": 26}, "ground_state": {"method": "r²SCAN", "program": "dft", "energy_above_hull_meV_per_atom": 20, "magnetic_order": "none"}, "notes_on_the_results": {"notes": ["The free electrons' plasma energy is 3.60 eV (4.6 along a, 3.5 along b and 2.4 along c). The plasmon is given for light polarised along a, where the crystal conducts best. That polarisation's ε₁ first rises through zero at 2.28 eV, but with an ε₂ of 10 that is too damped to count as a plasmon. The lowest zero that is sharp, or has little loss, is the plasmon at 10.91 eV. By axis, the lowest plasmons are: none under 8 eV (a zero at 2.28 eV is too damped) along a, 7.64 eV (a zero at 2.92 eV is too damped) along b and none under 8 eV (a zero at 0.86 eV is too damped) along c.", "For light polarised along a, the ε₂ of the transitions between bands is already over 1 at 0.3 eV, the lowest energy that is looked at, so no onset is given. A clear window, in which it stays under 1 just above the plasmon, is looked for only where the plasmon lies under 5 eV.", "At 633 nm, by axis, ε is −4.3 + 11i along a, −5.8 + 16i along b and 7.4 + 3.4i along c. Depending on the polarisation, it reflects 54% along a, 58% along b and 24% along c, a contrast of 34 points.", "The absorption of a small sphere of it in water has no strong, clear peak between 0.5 and 5 eV, but rises to 79 μm² per μm³ by 5 eV. The sphere's plasmon needs ε₁ near −3.5 and a small ε₂.", "From 0.86 eV to 5.11 eV, ε₁ is negative for one polarisation and positive for another, and that is the widest of several such stretches. But to count as hyperbolic it has to be larger in size than ε₂ in both, and no such range is 0.05 eV wide. Within that stretch it comes nearest at 1.13 eV, where ε is −16 + 18i along a, −2.3 + 39i along b and 4.2 + 4.7i along c.", "The remaining notes are on the crystal's structure and ground state.", "The crystal lies 20 meV per atom above another structure of this formula, one from OQMD in space group Cmce."]}, "run_times": {"this_property": ["r²SCAN single point with independent-particle optics (5 atoms, 576 k-points, 288-point k-mesh for the optics, 96 bands, k·p interpolation between the k-points): 49 s on 4 vCPUs (AMD EPYC)."]}}